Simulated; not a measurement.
{"formula": "YPd3Ga4", "space_group": "P4/mmm", "property": "optical response and colour of a metal", "method": {"name": "r²SCAN", "program": "dft", "known_error": "In our tests on 21 metals, its reflectance near 633 nm missed the measured one by 4 percentage points in the median, but by 19 to 28 in copper, TiN and AuAl₂, and in an earlier test by 38 in VN."}, "notes": ["The spectrum is that of independent particles, without local fields or spin–orbit coupling. The free electrons' damping isn't calculated, but taken as 0.1 eV. The transitions between bands are smeared by 0.1 eV, and their lifetimes, which would smooth peaks and dips, are left out.", "A reflectance is a flat surface's at normal incidence, and the colour is that of its mirror reflection in daylight. They and ε are means over polarisations. The film is free-standing and has that mean ε, and the sunlight is AM1.5G. The sphere is far smaller than the wavelength, and a value for a range is a mean over photon energy. The dip is the lowest clear local minimum from 390 to 750 nm, and its place is only rough.", "The lowest plasmon is taken as the first energy at which ε₁ rises through zero with an ε₂ under 2, or under 5 if that zero is sharp. The strongest peak of energy loss can lie far higher. Over 8 eV ε₁ often grazes zero, so the plasmon can be many eV wide, and another zero could have counted. Its energy hasn't been tested against measurement."], "values": {"unscreened_plasma_energy_of_free_electrons_eV": 6.44, "least_unscreened_plasma_energy_over_polarisations_eV": 5.1, "polarisation_of_plasmon_and_onset": "across c", "lowest_plasmon_eV": 13.49, "interband_onset_eV": null, "reflectance_percent": {"450 nm": 51, "550 nm": 63, "633 nm": 70, "650 nm": 73}, "permittivity_at_633_nm": {"ε1": -11, "ε2": 10}, "dip_in_reflectance": {"wavelength_nm": 400, "reflectance_percent": 46}, "interband_ε2": {"0.5 eV": 73, "0.75 eV": 47, "1 eV": 36, "1.25 eV": 21, "1.5 eV": 14, "2 eV": 9.7, "3 eV": 8.6, "5 eV": 4.8}, "plasmonic_quality_−ε1/ε2_at_633_nm": 1.1, "colour_CIELAB": {"L*": 83, "a*": 3, "b*": 12, "C*": 12}, "sunlight_absorbed_by_an_opaque_piece_percent": 27, "daylight_through_a_10_nm_film_percent": 39, "width_of_hyperbolic_range_eV": 0.0, "absorption_of_a_small_sphere_in_water_um2_per_um3": {"400 to 700 nm": 25, "700 to 1350 nm": 2.9}, "mean_interband_ε2_from_800_to_2500_nm": 35}, "structure": {"cell": {"a": 4.137, "c": 8.469}, "sites": [["Y", "1a", 0, 0, 0], ["Pd", "1b", 0, 0, 0.5], ["Pd", "2h", 0.5, 0.5, 0.1551], ["Ga", "4i", 0, 0.5, 0.3232]], "relaxed_in": "r²SCAN", "starting_structure": "a guess, made by putting other elements into a known structure and scaling its cell"}, "ground_state": {"method": "r²SCAN", "program": "dft", "energy_above_hull_meV_per_atom": 125, "magnetic_order": "none"}, "notes_on_the_results": {"notes": ["The free electrons' plasma energy is 6.44 eV (7.0 across c and 5.1 along c). The plasmon is given for light polarised across c, where the crystal conducts best. That polarisation's ε₁ first rises through zero at 6.02 eV, but with an ε₂ of 4.1 that is too damped to count as a plasmon. With such a loss a zero counts only if its width is under a fifth of its energy, and this one's width is 3.69 eV. The lowest zero that is sharp, or has little loss, is the plasmon at 13.49 eV.", "Up to 8 eV, the mean ε₂ of the transitions between bands has a local peak of 5.4 at 6.8 eV. For light polarised across c, the ε₂ of the transitions between bands is already over 1 at 0.3 eV, the lowest energy that is looked at, so no onset is given. A clear window, in which it stays under 1 just above the plasmon, is looked for only where the plasmon lies under 5 eV.", "At 633 nm, depending on the polarisation, it reflects 67% across c and 76% along c, a contrast of 9 points.", "The absorption of a small sphere of it in water has no strong, clear peak between 0.5 and 5 eV, but rises to 107 μm² per μm³ by 5 eV. The sphere's plasmon needs ε₁ near −3.5 and a small ε₂.", "From 6.49 eV to 6.83 eV, ε₁ is negative for one polarisation and positive for another, and that is the widest of several such stretches. But to count as hyperbolic it has to be larger in size than ε₂ in both, and no such range is 0.05 eV wide. Within that stretch it comes nearest at 6.68 eV, where ε is −0.96 + 5.4i across c and 0.98 + 5.5i along c."]}, "run_times": {"this_property": ["r²SCAN single point with independent-particle optics (8 atoms, 432 k-points, 125 bands, k·p interpolation between the k-points): 91 s on 4 vCPUs (AMD EPYC)."]}}